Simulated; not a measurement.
{"material": "amorphous Hf₀.₆Pr₀.₄O₁.₃₁N₀.₃₃ on monolayer MoSe₂", "family": "amorphous insulators on monolayer channels", "design": {"channel": "MoSe2", "host": "Hf", "guest": "Pr", "share": 0.4, "nitrogen": 0.2}, "what": "one periodic stack of amorphous Hf₀.₆Pr₀.₄O₁.₃₁N₀.₃₃ and monolayer MoSe₂, with two interfaces", "formula": "Hf27Mo12Pr18H8N16O61Se24", "method": "A stack is periodic, with one perfect trigonal prismatic sheet of 12 formula units between the two faces of a film of the insulator. The film was melted and quenched alone by the learned potential PET-MAD, with every mass set to 25 u, and four hydrogens on each face, which extra anions balance (two H₂O in an oxide). Restraints kept it within 21 Å, the anions apart, and each hydrogen on an anion near its face. That potential, with D3's dispersion, laid the sheet on the film and set the stack's height. Then r²SCAN+rVV10 relaxed its atoms for up to about eight steps at Γ, and r²SCAN at one other k-point lined up the sheet and the film's middle by the potentials at their atoms. The insulator's edges are medians over 6 cells of the glass alone, which PET-MAD quenched and r²SCAN relaxed. They are from PBE0 with 1/ε∞ of exact exchange, in one snapshot of PET-MAD's zero-point and 300 K vibrations. The sheet is cut from the 2H crystal, as r²SCAN+rVV10 relaxes that. Its edges are the free sheet's in HSE06, each moved as spin–orbit coupling moves r²SCAN's. The code is our DFT code, but for the crystal, the spin–orbit shifts and the glass's ε∞, which are VASP's.", "check_against_measurements": {"summary": "This method failed its check, against 20 barriers for holes by photoemission on MoS₂ and WS₂ of one or more layers. A change of insulator was 1.31 eV off (root mean square), where 0.5 was allowed and predicting no change gives 1.28. The values were 1.0 eV off, and the worst, one each of TiO₂ and ZnO, 2.5 eV. Three changes of channel on silica were 0.95 eV off, against 0.57. Six conduction edges by internal photoemission were from 0.4 eV too low to 1.4 eV too high. These figures are from before hydrogen was tethered to the anions in the melt. The channel's gap, which the barrier for electrons subtracts, is unchecked, as are the density, the permittivity and the bonds.", "properties": {}}, "known_limit": "Where our DFT code holds a lanthanide's 4f shell in the core, it uses pslibrary's PAW files with an added f projector. That projector was set by agreement with VASP, so a repeat in VASP isn't wholly independent.", "caveats": ["The barriers rest on the dipoles of the film's faces, which the potential and the assumed amount of hydrogen set, and the standard errors leave that out. The potential feels no long-range field, and nothing keeps a film unpolarised. So a stack's barriers are for the film's middle, between faces whose own can differ by 2 eV. An insulator that is grown on a sheet may meet it quite differently, and its screening of the sheet's gap isn't included.", "A stack has a gap if r²SCAN gives it over 0.3 eV at its one k-point. The others are averaged in, and the mean is unsound if they are the majority.", "The learned potential treated Pr as La. DFT has Pr with its 4f shell in the core, so the edges leave out any 4f levels.", "By our own rule, a cell is partly crystallised if its cations' strongest Bragg peak is over half a perfect crystal's. Glassy ones have 0.15 to 0.4 of it, and some lie between.", "The hybrid's gaps of these glasses can miss those of real films by about 2 eV either way. Silica's is 9.9 eV against a measured 8.9 (Afanas'ev and Stesmans, 2000).", "The quick quench leaves defects in some films, such as molecules of water, or silicon with under four anions."], "this_stack": {"electron_barrier_ev": 2.342, "hole_barrier_ev": 0.255, "r2scan_gap_at_one_k_point_ev": 0.658}, "mean_of_all_stacks": {"electron_barrier_ev": 2.563, "hole_barrier_ev": 0.029, "percent_with_a_gap": 93.75}, "partly_crystallised": false, "strongest_bragg_peak_of_the_cations": 0.241, "closest_pair_across_without_hydrogen": {"atoms": "Se–O", "angstrom": 3.02}, "hydrogens_on_no_anion": 0, "oxygens_with_two_or_more_hydrogens": 0, "quench_ps": 14.4, "structure_from_learned_potential": {"lattice_angstrom": [[11.46, 0.0, 0.0], [-5.73, 9.924, 0.0], [0.0, 0.0, 24.892]], "sites_fractional": [["Mo", 0.1757, 0.6829, 0.0645], ["Se", 0.8407, 0.3449, 0.9973], ["Se", 0.8418, 0.3465, 0.1314], ["Mo", 0.3427, 0.0133, 0.0661], ["Se", 0.0087, 0.6814, 0.998], ["Se", 0.0076, 0.6795, 0.1311], ["Mo", 0.1769, 0.1799, 0.066], ["Se", 0.8441, 0.8479, 0.9986], ["Se", 0.8413, 0.8464, 0.1311], ["Mo", 0.3446, 0.5118, 0.0635], ["Se", 0.0114, 0.1799, 0.9992], ["Se", 0.0076, 0.1801, 0.1314], ["Mo", 0.5081, 0.8465, 0.0644], ["Se", 0.1727, 0.5132, 0.999], ["Se", 0.1771, 0.5128, 0.1273], ["Mo", 0.509, 0.3458, 0.0652], ["Se", 0.1774, 0.014, 0.9998], ["Se", 0.1757, 0.0134, 0.1326], ["Mo", 0.6758, 0.6792, 0.0639], ["Se", 0.3425, 0.3428, 0.9985], ["Se", 0.3427, 0.3475, 0.1318], ["Mo", 0.8408, 0.0134, 0.065], ["Se", 0.5097, 0.6802, 0.9972], ["Se", 0.5093, 0.6795, 0.13], ["Mo", 0.6751, 0.1801, 0.065], ["Se", 0.3417, 0.8476, 0.9981], ["Se", 0.3426, 0.8455, 0.1316], ["Mo", 0.8419, 0.512, 0.0644], ["Se", 0.5077, 0.1793, 0.999], ["Se", 0.5097, 0.1805, 0.1323], ["Mo", 0.0103, 0.8479, 0.0654], ["Se", 0.6753, 0.5118, 0.9979], ["Se", 0.6757, 0.5137, 0.1305], ["Mo", 0.0052, 0.344, 0.0644], ["Se", 0.6734, 0.013, 0.9988], ["Se", 0.674, 0.0127, 0.1316], ["O", 0.0237, 0.9081, 0.6562], ["Pr", 0.7678, 0.283, 0.582], ["O", 0.4381, 0.8768, 0.5668], ["O", 0.0091, 0.8073, 0.4626], ["Pr", 0.2093, 0.4304, 0.2491], ["Hf", 0.8406, 0.2564, 0.7301], ["Pr", 0.6183, 0.3766, 0.3231], ["Hf", 0.5568, 0.9048, 0.424], ["O", 0.3311, 0.3222, 0.354], ["Pr", 0.6222, 0.7486, 0.5231], ["N", 0.2035, 0.8354, 0.2675], ["Hf", 0.9378, 0.8058, 0.7274], ["N", 0.2537, 0.3981, 0.6772], ["O", 0.2589, 0.0502, 0.4007], ["O", 0.51, 0.3113, 0.7496], ["Hf", 0.2252, 0.4808, 0.7417], ["O", 0.5832, 0.147, 0.8681], ["O", 0.5489, 0.3908, 0.8584], ["Hf", 0.4081, 0.4778, 0.6189], ["O", 0.9674, 0.0273, 0.3642], ["O", 0.6801, 0.1197, 0.5148], ["O", 0.9959, 0.1319, 0.6609], ["O", 0.6649, 0.3727, 0.664], ["Hf", 0.5817, 0.177, 0.4642], ["O", 0.7127, 0.9473, 0.5953], ["O", 0.284, 0.1079, 0.8208], ["O", 0.3278, 0.1557, 0.6671], ["N", 0.4101, 0.4392, 0.4613], ["Pr", 0.9384, 0.5859, 0.4834], ["O", 0.553, 0.315, 0.4136], ["O", 0.8802, 0.5295, 0.5869], ["N", 0.579, 0.5653, 0.6677], ["O", 0.3037, 0.479, 0.8934], ["O", 0.242, 0.8161, 0.8357], ["Pr", 0.8591, 0.7976, 0.3972], ["Hf", 0.4838, 0.2047, 0.8198], ["O", 0.5375, 0.1495, 0.3038], ["O", 0.7217, 0.6278, 0.4772], ["O", 0.5028, 0.0855, 0.7636], ["Hf", 0.6672, 0.0426, 0.8421], ["Pr", 0.2281, 0.9325, 0.4854], ["Hf", 0.1358, 0.9141, 0.8235], ["O", 0.1644, 0.7531, 0.6241], ["Hf", 0.2147, 0.943, 0.6505], ["O", 0.7132, 0.7499, 0.8754], ["N", 0.9131, 0.8078, 0.297], ["O", 0.1609, 0.9132, 0.736], ["O", 0.9719, 0.7205, 0.7991], ["O", 0.6784, 0.1221, 0.4084], ["Pr", 0.3576, 0.9743, 0.3399], ["O", 0.6801, 0.1395, 0.6726], ["O", 0.2289, 0.0129, 0.5756], ["O", 0.9864, 0.9605, 0.7904], ["O", 0.4159, 0.6318, 0.7619], ["N", 0.8096, 0.3987, 0.7675], ["N", 0.849, 0.0725, 0.8808], ["O", 0.0265, 0.3188, 0.7604], ["Pr", 0.5125, 0.591, 0.8455], ["O", 0.9265, 0.2282, 0.3738], ["Hf", 0.8648, 0.9372, 0.6336], ["Hf", 0.3849, 0.2097, 0.5746], ["O", 0.2609, 0.3074, 0.5786], ["N", 0.793, 0.8555, 0.7036], ["N", 0.1647, 0.4499, 0.3471], ["O", 0.6445, 0.6306, 0.3536], ["Pr", 0.9589, 0.6332, 0.2852], ["Hf", 0.2721, 0.6995, 0.5721], ["O", 0.1441, 0.2264, 0.4415], ["N", 0.412, 0.1887, 0.4974], ["N", 0.0982, 0.2004, 0.2762], ["Hf", 0.5588, 0.9617, 0.6282], ["N", 0.4298, 0.5958, 0.2741], ["Pr", 0.0844, 0.3241, 0.859], ["Pr", 0.4217, 0.5704, 0.3739], ["Hf", 0.1124, 0.2438, 0.3557], ["O", 0.5157, 0.8832, 0.3484], ["Hf", 0.9879, 0.4302, 0.3745], ["Hf", 0.0175, 0.5684, 0.6547], ["N", 0.1313, 0.5995, 0.7272], ["N", 0.9899, 0.2602, 0.548], ["O", 0.5353, 0.8585, 0.8248], ["O", 0.1389, 0.517, 0.6031], ["Hf", 0.577, 0.4389, 0.488], ["Pr", 0.3844, 0.8386, 0.7555], ["O", 0.1795, 0.6935, 0.5069], ["O", 0.7161, 0.3666, 0.497], ["O", 0.7318, 0.9078, 0.4516], ["O", 0.0376, 0.9119, 0.8892], ["Hf", 0.7292, 0.5677, 0.6164], ["Pr", 0.6763, 0.7003, 0.2627], ["Pr", 0.2004, 0.4172, 0.4973], ["O", 0.521, 0.1588, 0.6027], ["Pr", 0.7297, 0.1247, 0.3152], ["Hf", 0.9542, 0.9994, 0.2858], ["O", 0.7657, 0.0975, 0.7762], ["O", 0.25, 0.3563, 0.795], ["Hf", 0.516, 0.1794, 0.6893], ["Pr", 0.879, 0.1484, 0.4659], ["Pr", 0.18, 0.1792, 0.7326], ["O", 0.3982, 0.9637, 0.6733], ["O", 0.9638, 0.5983, 0.3828], ["O", 0.7891, 0.7542, 0.5886], ["O", 0.671, 0.6243, 0.7722], ["O", 0.3953, 0.6096, 0.5697], ["O", 0.4592, 0.7201, 0.4531], ["N", 0.8736, 0.6217, 0.6894], ["O", 0.0659, 0.5028, 0.8482], ["Hf", 0.0773, 0.3067, 0.6199], ["Hf", 0.3334, 0.2461, 0.4264], ["Hf", 0.8777, 0.9111, 0.861], ["O", 0.9372, 0.3563, 0.6582], ["O", 0.9987, 0.4162, 0.4541], ["O", 0.7713, 0.9621, 0.2705], ["Hf", 0.9966, 0.5593, 0.7886], ["O", 0.0706, 0.5275, 0.2392], ["Hf", 0.5993, 0.7095, 0.7165], ["N", 0.5454, 0.4369, 0.5717], ["O", 0.4324, 0.9735, 0.4436], ["O", 0.8234, 0.3664, 0.3224], ["O", 0.7291, 0.5326, 0.2595], ["Hf", 0.6968, 0.4796, 0.7342], ["O", 0.5127, 0.812, 0.6795], ["H", 0.2502, 0.7974, 0.2443], ["H", 0.1876, 0.8963, 0.242], ["H", 0.0804, 0.5628, 0.2032], ["H", 0.4228, 0.6805, 0.2666], ["H", 0.2475, 0.7713, 0.8675], ["H", 0.3024, 0.5126, 0.9288], ["H", 0.8398, 0.0734, 0.9218], ["H", 0.6032, 0.4034, 0.8899]]}, "structure_after_r2scan": {"lattice_angstrom": [[11.46, 0.0, 0.0], [-5.73, 9.924, 0.0], [0.0, 0.0, 24.892]], "sites_fractional": [["Mo", 0.201, 0.7374, 0.0661], ["Se", 0.8663, 0.4019, 0.9984], ["Se", 0.8669, 0.4014, 0.1327], ["Mo", 0.3677, 0.0693, 0.0662], ["Se", 0.0341, 0.7358, 0.9989], ["Se", 0.0332, 0.7356, 0.1329], ["Mo", 0.2011, 0.2354, 0.066], ["Se", 0.8673, 0.9025, 0.999], ["Se", 0.8674, 0.9027, 0.1327], ["Mo", 0.3702, 0.5684, 0.0655], ["Se", 0.0349, 0.236, 0.9987], ["Se", 0.0336, 0.2364, 0.1326], ["Mo", 0.5332, 0.9009, 0.0658], ["Se", 0.202, 0.5709, 0.9998], ["Se", 0.2036, 0.5689, 0.1307], ["Mo", 0.5343, 0.4013, 0.0671], ["Se", 0.2011, 0.0688, 0.999], ["Se", 0.2003, 0.0686, 0.133], ["Mo", 0.7007, 0.7361, 0.0653], ["Se", 0.3698, 0.4005, 0.9997], ["Se", 0.367, 0.4014, 0.1337], ["Mo", 0.8669, 0.069, 0.0658], ["Se", 0.5342, 0.735, 0.998], ["Se", 0.5349, 0.7352, 0.1328], ["Mo", 0.7003, 0.2359, 0.0658], ["Se", 0.3672, 0.9029, 0.9989], ["Se", 0.3681, 0.9028, 0.1329], ["Mo", 0.8679, 0.5685, 0.0658], ["Se", 0.5336, 0.2359, 0.9993], ["Se", 0.5346, 0.2349, 0.1337], ["Mo", 0.0339, 0.9023, 0.0657], ["Se", 0.7001, 0.5676, 0.9992], ["Se", 0.7018, 0.5704, 0.1325], ["Mo", 0.0328, 0.402, 0.0652], ["Se", 0.6986, 0.0684, 0.9995], ["Se", 0.7001, 0.0685, 0.1327], ["O", 0.0289, 0.9093, 0.6594], ["Pr", 0.7636, 0.269, 0.581], ["O", 0.4282, 0.8665, 0.5689], ["O", 0.0038, 0.794, 0.462], ["Pr", 0.1902, 0.4223, 0.2521], ["Hf", 0.8451, 0.2395, 0.7271], ["Pr", 0.5986, 0.3511, 0.3225], ["Hf", 0.5467, 0.884, 0.4254], ["O", 0.3232, 0.3064, 0.3541], ["Pr", 0.6198, 0.7312, 0.5233], ["N", 0.1862, 0.8075, 0.2683], ["Hf", 0.9352, 0.7905, 0.7258], ["N", 0.2506, 0.3821, 0.6756], ["O", 0.2504, 0.0332, 0.4015], ["O", 0.5181, 0.2955, 0.7514], ["Hf", 0.2259, 0.4618, 0.7415], ["O", 0.5851, 0.1451, 0.8714], ["O", 0.5367, 0.3765, 0.8615], ["Hf", 0.4042, 0.4654, 0.6165], ["O", 0.9564, 0.0132, 0.3652], ["O", 0.6716, 0.1014, 0.515], ["O", 0.985, 0.1183, 0.6603], ["O", 0.663, 0.36, 0.664], ["Hf", 0.5747, 0.1598, 0.4643], ["O", 0.7005, 0.9191, 0.5952], ["O", 0.2838, 0.0783, 0.8262], ["O", 0.3254, 0.14, 0.6697], ["N", 0.4038, 0.4241, 0.4604], ["Pr", 0.9324, 0.5717, 0.4838], ["O", 0.5454, 0.2992, 0.4138], ["O", 0.8785, 0.5147, 0.5856], ["N", 0.5753, 0.5567, 0.6636], ["O", 0.2916, 0.4712, 0.8919], ["O", 0.2078, 0.7692, 0.8323], ["Pr", 0.8509, 0.7828, 0.3989], ["Hf", 0.4801, 0.1907, 0.8219], ["O", 0.5202, 0.1249, 0.3052], ["O", 0.7182, 0.6131, 0.478], ["O", 0.5158, 0.0713, 0.7691], ["Hf", 0.6519, 0.0368, 0.8323], ["Pr", 0.2223, 0.9177, 0.4871], ["Hf", 0.1238, 0.8941, 0.8239], ["O", 0.1644, 0.7371, 0.6266], ["Hf", 0.2146, 0.9288, 0.6513], ["O", 0.7029, 0.7431, 0.8731], ["N", 0.9045, 0.7946, 0.2977], ["O", 0.1594, 0.8903, 0.7377], ["O", 0.9563, 0.7015, 0.7981], ["O", 0.67, 0.1009, 0.4094], ["Pr", 0.3443, 0.9468, 0.3431], ["O", 0.6793, 0.1261, 0.6703], ["O", 0.2264, 0.9971, 0.5767], ["O", 0.9885, 0.9527, 0.7874], ["O", 0.4118, 0.617, 0.7636], ["N", 0.8183, 0.385, 0.7656], ["N", 0.8412, 0.0676, 0.8751], ["O", 0.0287, 0.2906, 0.758], ["Pr", 0.5034, 0.5694, 0.8434], ["O", 0.9165, 0.2137, 0.3729], ["Hf", 0.8595, 0.9206, 0.6326], ["Hf", 0.381, 0.196, 0.5743], ["O", 0.253, 0.2937, 0.5763], ["N", 0.789, 0.8372, 0.7027], ["N", 0.1552, 0.4353, 0.3476], ["O", 0.6353, 0.6114, 0.3553], ["Pr", 0.936, 0.6083, 0.2882], ["Hf", 0.2674, 0.6858, 0.5712], ["O", 0.1346, 0.212, 0.4412], ["N", 0.406, 0.1724, 0.4974], ["N", 0.0864, 0.1871, 0.2761], ["Hf", 0.5542, 0.9446, 0.629], ["N", 0.4166, 0.5777, 0.2723], ["Pr", 0.0786, 0.2966, 0.8539], ["Pr", 0.4122, 0.5515, 0.3748], ["Hf", 0.104, 0.2291, 0.3557], ["O", 0.5039, 0.8609, 0.3499], ["Hf", 0.9761, 0.4129, 0.375], ["Hf", 0.0145, 0.5516, 0.6541], ["N", 0.1298, 0.5803, 0.7279], ["N", 0.9766, 0.2382, 0.547], ["O", 0.5195, 0.85, 0.8257], ["O", 0.1358, 0.5001, 0.5999], ["Hf", 0.5721, 0.4237, 0.4863], ["Pr", 0.3691, 0.8161, 0.7546], ["O", 0.1722, 0.6832, 0.5072], ["O", 0.711, 0.3505, 0.4962], ["O", 0.7246, 0.889, 0.4524], ["O", 0.021, 0.9015, 0.8873], ["Hf", 0.7266, 0.5538, 0.615], ["Pr", 0.6647, 0.6836, 0.2672], ["Pr", 0.1951, 0.4047, 0.4961], ["O", 0.5172, 0.148, 0.6038], ["Pr", 0.7148, 0.1053, 0.3174], ["Hf", 0.9411, 0.984, 0.2872], ["O", 0.766, 0.0745, 0.7696], ["O", 0.2528, 0.3351, 0.7932], ["Hf", 0.5168, 0.1664, 0.6898], ["Pr", 0.8709, 0.1307, 0.4643], ["Pr", 0.1616, 0.1571, 0.7267], ["O", 0.3983, 0.9529, 0.6764], ["O", 0.9502, 0.58, 0.3829], ["O", 0.7954, 0.7423, 0.5872], ["O", 0.6583, 0.5996, 0.7706], ["O", 0.3941, 0.5994, 0.5678], ["O", 0.4484, 0.6989, 0.4532], ["N", 0.873, 0.6088, 0.6871], ["O", 0.058, 0.4776, 0.8486], ["Hf", 0.0722, 0.2905, 0.6162], ["Hf", 0.3235, 0.2285, 0.4267], ["Hf", 0.8656, 0.9033, 0.8551], ["O", 0.9345, 0.3416, 0.6558], ["O", 0.9949, 0.4038, 0.454], ["O", 0.7575, 0.9437, 0.2715], ["Hf", 0.0009, 0.5497, 0.7906], ["O", 0.0496, 0.5169, 0.2345], ["Hf", 0.5939, 0.6927, 0.7155], ["N", 0.5412, 0.4222, 0.5708], ["O", 0.422, 0.953, 0.4434], ["O", 0.808, 0.35, 0.3225], ["O", 0.7112, 0.5119, 0.2579], ["Hf", 0.7031, 0.4646, 0.7343], ["O", 0.5033, 0.7947, 0.681], ["H", 0.2512, 0.8033, 0.241], ["H", 0.1684, 0.8802, 0.2534], ["H", 0.1073, 0.6016, 0.2168], ["H", 0.4178, 0.6679, 0.2675], ["H", 0.2301, 0.738, 0.8646], ["H", 0.2692, 0.5284, 0.9126], ["H", 0.8272, 0.0712, 0.9156], ["H", 0.5997, 0.3918, 0.8901]]}, "definitions": "The barrier for holes is the channel's valence edge less the insulator's, and that for electrons is the insulator's conduction edge less the channel's. By our own rule, the glass's valence edge passes over one filled level for every 20 anions, which in oxides usually puts it 0.2 to 0.7 eV under the highest, and with nitrogen can put it further. Its conduction edge passes over up to as many empty levels that are spread over fewer than ten atoms.", "run_times": ["r²SCAN and HSE06 on the channel in our DFT code, 2 runs (3 to 12 atoms): 10 to 58 s each on 16 vCPUs (AMD EPYC).", "melt, quench and vibrations of the glass with PET-MAD, 6 runs (100 atoms): 880 to 1,924 s each on 4 vCPUs (AMD EPYC, Intel Xeon).", "r²SCAN relaxation of the glass in our DFT code, 6 runs (100 atoms): 159 to 1,098 s each on 16 vCPUs (AMD EPYC).", "levels of the glass in our DFT code, once with HSE06 and twice with dielectric-dependent PBE0, 6 runs (100 atoms): 478 to 856 s each on 16 vCPUs (AMD EPYC, Intel Xeon).", "melt and quench of the film with PET-MAD, 16 runs (130 atoms): 857 to 2,210 s each on 4 vCPUs (AMD EPYC, Intel Xeon).", "relaxation of the sheet on the film with PET-MAD and D3, 16 runs (166 atoms): 291 to 896 s each on 4 vCPUs (AMD EPYC, Intel Xeon).", "r²SCAN+rVV10 relaxation of the stack in our DFT code, 16 runs (166 atoms): 149 to 264 s each on 16 vCPUs (AMD EPYC, Intel Xeon)."]}